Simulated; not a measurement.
{"formula": "V2Mo5Cr", "space_group": "Pbam", "property": "orbital make-up of the electronic states", "method": {"name": "r²SCAN, with Löwdin's projections of the states", "program": "our DFT code", "known_error": "In our tests on 61 crystals, our DFT code and VASP agreed within 0.05 eV on a centre and 1 point on a share nine times in ten, but another choice of orbitals often changes a share by 10 to 60% of itself, and typically moves a centre by 0.1 eV, or by 0.3 for an early metal's d and 0.7 for a metal's p."}, "notes": ["Our DFT code projects the states on free atoms' orbitals, made orthogonal by Löwdin's method, and our own script averages over energy, so counts and shares are approximate.", "A shell's centre is the mean energy of the middle 80% of its filled states, over all its element's atoms, and its marks are the means around their 10% and 90% points. Its count includes its share of the bonds, so a formally empty shell has one too.", "Energies are from the Fermi level, and states are counted down to −17 eV. A shell may have gaps between its marks, so its centre is a mean and needn't be a level. Weight in a distant band can pull a mark far out, and the centre too.", "Densities of states are of both spins, and are converged to about 5%, except beside narrow peaks and in dips. Those at the Fermi level are averaged over about 0.1 eV, so beside a steep edge they take in its tail.", "The rest of the states lies in shells that aren't named, such as most elements' outer s, or in no orbital, as between the atoms. Most metals' empty p shells aren't projected on, so their neighbours' counts and shares take in part of that weight.", "The remaining notes are on the crystal's structure and ground state.", "r²SCAN puts the magnetic metals Cr, Fe and Co too low in energy beside many of their compounds, so one that has been made can seem unstable, most of all where that element is among its competing phases.", "r²SCAN can give a metal moments that are too large, or that the real one lacks, and can choose the wrong order."], "structure": {"cell": {"a": 6.149, "b": 12.307, "c": 3.086}, "sites": [["V", "4g", 0.2482, 0.1243, 0], ["Mo", "2b", 0, 0, 0.5], ["Mo", "4g", 0.2428, 0.3773, 0], ["Mo", "4h", 0.0048, 0.7485, 0.5], ["Cr", "2d", 0, 0.5, 0.5]], "relaxed_in": "r²SCAN", "starting_structure": "a calculated one from the Alexandria database"}, "values": {"filled_shells": {"V 3d": {"electrons_per_atom": 3.8, "centre_eV": -1.82, "lower_mark_eV": -3.8, "upper_mark_eV": -0.6}, "Mo 4d": {"electrons_per_atom": 5.2, "centre_eV": -2.68, "lower_mark_eV": -4.4, "upper_mark_eV": -0.9}, "Cr 3d": {"electrons_per_atom": 5.1, "centre_eV": -1.94, "lower_mark_eV": -3.7, "upper_mark_eV": -0.7}}, "states_at_the_fermi_level_per_eV_per_atom": 0.44, "mean_states_per_eV_per_atom_in_ranges_from_the_fermi_level": {"−1.5 to 0 eV": 1.06, "−0.3 to 0 eV": 0.47, "0 to 0.3 eV": 0.52, "0 to 1.5 eV": 0.89}, "shares_at_the_fermi_level_percent": {"Mo 4d": 45, "V 3d": 22, "Cr 3d": 14, "the rest": 18}, "states_at_the_fermi_level_per_eV_per_atom_of_its_element": {"V 3d": 0.4, "Mo 4d": 0.32, "Cr 3d": 0.5}}, "ground_state": {"method": "r²SCAN", "program": "our DFT code", "energy_above_hull_meV_per_atom": 71, "magnetic_order": "antiferromagnetic"}, "notes_on_the_results": {"notes": ["Within 1.5 eV of the Fermi level the density of states, per eV and atom and averaged over about 0.1 eV, is highest (1.48) at −1.05 eV. Within 1.5 eV of the Fermi level it is lowest (0.44) at −0.05 eV."]}, "run_times": {"this_property": ["Our DFT code, r²SCAN single point with density of states (16 atoms, 216 k-points, 1,386-point k-mesh for the density of states, spin-polarised): 5.5 min on 16 vCPUs (Intel Xeon)."]}}